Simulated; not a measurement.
{"formula": "Pd9Zn2Bi", "space_group": "P4/mmm", "property": "electric field gradients and quadrupole couplings", "method": {"name": "r²SCAN", "program": "our DFT code", "known_error": "In our tests on 74 crystals, 83 quadrupole couplings of various elements lay typically 10% from the measured ones, and within 25% four times in five, though small ones can be far off."}, "notes": ["The gradients are for atoms at rest. Vzz is the tensor's principal value of largest size. A coupling is the size of eQVzz/h, for the isotope's tabulated quadrupole moment Q (Stone, IAEA, INDC(NDS)-0833, 2021, and for Bi arXiv:2503.19488). A site's number counts its element's sites in the structure's order. The gradients are calculated with harder PAW data than usual, which can change the gradients at elements other than Bi by about a tenth.", "Spin–orbit coupling is left out, which can move the gradients at and beside Bi. In our tests it moved some heavy elements' by next to nothing, and Bi's in Bi₂Se₃ by over half."], "caution": "Some of these results are doubtful; see the notes after them.", "values": {"sites": {"Pd1": {"Vzz_1e21_V_per_m2": -8.19, "asymmetry": 0.0, "isotope": "105Pd", "quadrupole_coupling_size_MHz": 131, "highest_NQR_line_MHz": 39.2}, "Pd2": {"Vzz_1e21_V_per_m2": 1.47, "asymmetry": 0.32, "isotope": "105Pd", "quadrupole_coupling_size_MHz": 23.5, "highest_NQR_line_MHz": 6.92}, "Pd3": {"Vzz_1e21_V_per_m2": -0.89, "asymmetry": 0.0, "isotope": "105Pd", "quadrupole_coupling_size_MHz": 14.3, "highest_NQR_line_MHz": 4.28}, "Pd4": {"Vzz_1e21_V_per_m2": -5.06, "asymmetry": 0.19, "isotope": "105Pd", "quadrupole_coupling_size_MHz": 80.7, "highest_NQR_line_MHz": 24.1}, "Zn": {"Vzz_1e21_V_per_m2": 0.03}, "Bi": {"Vzz_1e21_V_per_m2": 6.95, "asymmetry": 0.0, "Vzz_axis": "along c", "isotope": "209Bi", "quadrupole_coupling_size_MHz": 70.9, "highest_NQR_line_MHz": 11.8}}}, "structure": {"cell": {"a": 3.977, "c": 11.709}, "sites": [["Pd", "1a", 0, 0, 0], ["Pd", "2e", 0, 0.5, 0.5], ["Pd", "2g", 0, 0, 0.3404], ["Pd", "4i", 0, 0.5, 0.1816], ["Zn", "2h", 0.5, 0.5, 0.3434], ["Bi", "1c", 0.5, 0.5, 0]], "relaxed_in": "r²SCAN", "starting_structure": "a calculated one from the Alexandria database"}, "ground_state": {"method": "r²SCAN", "program": "our DFT code", "energy_above_hull_meV_per_atom": 44, "magnetic_order": "none"}, "notes_on_the_results": {"notes": ["By Löwdin's projections, Bi's p orbital along the axis of Vzz holds 1.00 electrons, and the two across it 1.00 each on average. These counts move charge from anions to cations, so they compare only between sites with like neighbours, and to about 0.03 electron. In our tests an imbalance of under 0.2 electron followed the gradient poorly.", "The gradient at Pd1, Pd2, Pd3 and Pd4 is what is left of large parts that cancel. In our repeats of gradients over 0.3 × 10²¹ V/m² that passed our other checks, our DFT code's and VASP's sizes differed by over a quarter at 3 of 36 sites of Pd and 12 of 55 of Pt.", "At Pd1, Pd2, Pd3, Pd4 and Zn, a coarser mesh of k-points may change the gradient by up to a quarter, or by 0.04 × 10²¹ V/m² where it is small.", "At Zn the asymmetry comes out as 0.00, and 67Zn's coupling and highest NQR line as 0.092 and 0.028 MHz. Only Vzz is given as a value, and it shows only that the gradient is near zero, since in a metal so small a one may be mostly the k-mesh's noise."]}, "run_times": {"this_property": ["Our DFT code, r²SCAN single point with electric field gradients (12 atoms, 1,014 k-points, 800 eV cutoff): 34 s on 16 vCPUs (AMD EPYC).", "Our DFT code, r²SCAN single point with electric field gradients (12 atoms, 486 k-points, 800 eV cutoff): 71 s on 4 vCPUs (AMD EPYC).", "Our DFT code, r²SCAN single point (12 atoms, 486 k-points): 35 s on 4 vCPUs (AMD EPYC).", "Together these used 16 vCPU-minutes."]}}